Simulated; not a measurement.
{"formula": "Rb2TlGaBr4", "space_group": "P2/m", "property": "Bader charges", "method": {"name": "r²SCAN+rVV10, with Bader's analysis of the density", "program": "our DFT code", "known_error": "In our tests on over 100 crystals, our DFT code's and VASP's mean charges of an element differed by 0.01 e in the median, and by about 0.3 e at most, in perchlorates, where our DFT code's match a calculation with all the electrons."}, "notes": ["A Bader charge is not an oxidation state: in a salt it's usually smaller, and in an alloy it also counts how the atoms share the space.", "Our own script averages the atoms' charges, and gives any maximum of the density on a bond between two like atoms of a non-metal or metalloid to those atoms.", "The values leave out spin–orbit coupling.", "The remaining notes are on the crystal's structure and ground state.", "Without spin–orbit coupling, the gap in r²SCAN+rVV10 of a halide of Tl or Pb is typically about 10% too narrow."], "values": {"mean_charges_e": {"Rb": 0.83, "Tl": 0.67, "Ga": 0.68, "Br": -0.75}, "mean_basin_volumes_Å3": {"Rb": 29.0, "Tl": 33.0, "Ga": 26.5, "Br": 43.4}}, "structure": {"cell": {"a": 8.099, "b": 4.703, "c": 8.151, "beta": 109.55}, "sites": [["Rb", "1a", 0, 0, 0], ["Rb", "1f", 0, 0.5, 0.5], ["Tl", "1e", 0.5, 0.5, 0], ["Ga", "1g", 0.5, 0, 0.5], ["Br", "2m", 0.263, 0, 0.7454], ["Br", "2n", 0.2683, 0.5, 0.2643]], "relaxed_in": "r²SCAN+rVV10", "starting_structure": "a calculated one from the Alexandria database"}, "ground_state": {"method": "r²SCAN+rVV10", "program": "our DFT code", "energy_above_hull_meV_per_atom": 96, "magnetic_order": "none"}, "run_times": {"this_property": ["Our DFT code, r²SCAN+rVV10 single point with Bader charges (8 atoms, 140 k-points): 26 s on 4 vCPUs (Intel Xeon)."]}}